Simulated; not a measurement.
{"formula": "Cu2AuZn", "space_group": "P4/mmm", "property": "Mössbauer parameters", "of": {"nucleus": "197Au"}, "method": {"name": "r²SCAN", "program": "dft", "known_error": "Those of linear gold(I) were 11 to 38% too small, and those of square-planar gold(III) up to 1.9 mm/s off, most of all where the measured one is near zero."}, "notes": ["Spin–orbit coupling is left out, which can move the gradients at and beside Au. In our tests it moved some heavy elements' by next to nothing, and Bi's in Bi₂Se₃ by over half.", "The line was fitted to shifts from −1.47 to +2.45 mm/s, so one outside that range may be further off."], "structure": {"cell": {"a": 3.795, "c": 3.759}, "sites": [["Cu", "2e", 0, 0.5, 0.5], ["Au", "1a", 0, 0, 0], ["Zn", "1c", 0.5, 0.5, 0]], "relaxed_in": "r²SCAN", "starting_structure": "a calculated one from the Alexandria database"}, "values": {"sites": {"Au": {"isomer_shift_mm_per_s": null, "quadrupole_splitting_mm_per_s": -0.72, "Vzz_1e21_V_per_m2": -6.76, "asymmetry": 0, "Vzz_axis": "along c"}}}, "ground_state": {"method": "r²SCAN", "program": "dft", "energy_above_hull_meV_per_atom": 0, "magnetic_order": "none"}, "notes_on_the_results": {"notes": ["The parameters are for atoms at rest. Velocities are for the γ ray of 77.3 keV. The splitting has the sign of eQVzz, for the ground level's tabulated quadrupole moment Q of +547 mb (Stone, IAEA, INDC(NDS)-0833, 2021).", "At Au the isomer shift comes out as +2.81 mm/s.", "By Löwdin's projections in the DFT code, Au's d orbitals hold 9.75 electrons, and dxy + dx²−y² − (dxz + dyz)/2 − dz² is 0.00, with z along the axis of Vzz. These counts move charge from anions to cations, so they compare only between sites with like neighbours, and to about 0.03 electron. A positive imbalance makes Vzz more positive, but uneven p orbitals, which aren't counted, often outweigh it.", "The isomer shift is against a source in Pt, from the density at the nucleus by a straight line that is fitted to the measured shifts of 12 sites. It misses those by nearly a fifth of their range, so the shift isn't given as a value."]}, "run_times": {"this_property": ["r²SCAN single point with electric field gradients (4 atoms, 18,000 k-points): 2.3 min on 4 vCPUs (Intel Xeon).", "r²SCAN single point with electric field gradients on a coarser k-mesh as a check (4 atoms, 6,750 k-points): 48 s on 4 vCPUs (Intel Xeon).", "r²SCAN single point (4 atoms, 3,920 k-points): 26 s on 4 vCPUs (AMD EPYC).", "Together these used 14 vCPU-minutes."]}}